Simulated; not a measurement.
{"formula": "MgZrTeO6", "space_group": "P-31c", "property": "electric field gradients and quadrupole couplings", "method": {"name": "r²SCAN", "program": "dft", "known_error": "In our tests on 74 crystals, 83 quadrupole couplings of various elements lay typically 10% from the measured ones, and within 25% four times in five, though small ones can be far off."}, "notes": ["The gradients are for atoms at rest. Vzz is the tensor's principal value of largest size. A coupling is the size of eQVzz/h, for the isotope's tabulated quadrupole moment Q (Stone, IAEA, INDC(NDS)-0833, 2021).", "Spin–orbit coupling is left out, which can move the gradients at and beside Te. In our tests it moved some heavy elements' by next to nothing, and Bi's in Bi₂Se₃ by over half.", "The remaining notes are on the crystal's structure and ground state.", "The gap in r²SCAN is typically 20 to 30% too narrow, by our tests."], "values": {"sites": {"Mg": {"Vzz_1e21_V_per_m2": 0.32, "asymmetry": 0.0, "Vzz_axis": "along c", "isotope": "25Mg", "quadrupole_coupling_size_MHz": 1.54, "highest_NQR_line_MHz": 0.463}, "Zr": {"Vzz_1e21_V_per_m2": 10.6, "asymmetry": 0.0, "isotope": "91Zr", "quadrupole_coupling_size_MHz": 45.2, "highest_NQR_line_MHz": 13.6}, "Te": {"Vzz_1e21_V_per_m2": 2.16, "asymmetry": 0.0}, "O": {"Vzz_1e21_V_per_m2": 10.5, "asymmetry": 0.37, "isotope": "17O", "quadrupole_coupling_size_MHz": 6.52, "highest_NQR_line_MHz": 1.91}}}, "structure": {"cell": {"a": 5.279, "c": 8.945}, "sites": [["Mg", "2b", 0, 0, 0], ["Zr", "2c", "1/3", "2/3", 0.25], ["Te", "2d", "2/3", "1/3", 0.25], ["O", "12i", 0.0252, 0.3624, 0.6321]], "relaxed_in": "r²SCAN", "starting_structure": "a calculated one from the Alexandria database"}, "ground_state": {"method": "r²SCAN", "program": "dft", "energy_above_hull_meV_per_atom": 115, "magnetic_order": "none"}, "run_times": {"this_property": ["r²SCAN single point with electric field gradients (18 atoms, 245 k-points): 21 s on 4 vCPUs (AMD EPYC)."]}}